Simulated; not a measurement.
{"property": "binding energies and charge levels of a defect pair", "host": "monoclinic HfO₂", "formula": "HfO2", "space_group": "P2_1/c", "defect": "N on a site of O next to Nb on a site of Hf", "symbol": "N_O–Nb_Hf", "method": "The defects' values and the gaps are calculated by DFT, and not measured. The main ones are the hybrid HSE06's, with PBE0's and r²SCAN's beside them where those were obtained. The program is the DFT code, a plane-wave PAW code, at 420 eV, with one mean-value k-point in each supercell. In every functional the cell is held at r²SCAN's lattice, and the host's sites and the distances between them are r²SCAN's. At each charge r²SCAN relaxed many starts in the small cell (sites, bonds made or broken, spins and random moves), and the best of those in the main cell. HSE06 then relaxed the best few at the charges that might be stable, with further starts where a carrier might settle on one atom. PBE0, whose gap is wider, relaxed HSE06's lowest states again. Charged cells have Kumagai and Oba's correction (Phys. Rev. B 89, 195205), by our own code, with the static permittivity. Band edges are the perfect crystal's in the same functional, a hybrid's from a coarse mesh plus r²SCAN's change to a fine one, and they aren't shifted to the measured gap. As a check of the size, r²SCAN's lowest structures were relaxed again in the large cell. There is no spin–orbit coupling, dispersion term or vibrational energy. Each run's spin is collinear and fixed. Open shells with no net spin were tried only on dangling bonds in a covalent crystal, or where some moments had turned over by themselves. Holes on separate anions were mostly tried only with parallel spins, so their net spin is undecided.", "known_error": "Against 60 measured levels of pairs, most of them in Si and none a deep one in an oxide, this method's HSE06 missed by 0.09 eV on average and by at most 0.42, so close levels or spins may be in the wrong order, and 14 of the 60 came out metastable or at or beyond a band's edge. Against 18 measured binding energies HSE06 missed by 0.21 eV on average and by at most 0.74, nearly always binding too strongly. Other functionals' values weren't checked against measurements. Levels in wide-gap oxides and nitrides are probably less sure, since they move with the share of exact exchange. The large cell moved about 95% of r²SCAN's levels and bindings by 0.09 eV or less, though it tends to move a layered host's further. Searching 61 defects again, with three times the random moves, found a lower state in HSE06 for 5 of them, by 0.2 to 0.5 eV, and at 7 of 183 stable charges.", "definitions": "The two parts are nearest neighbours of their kinds of site, and an interstitial lies beside its partner or on an atom beside it. A binding energy is the separate parts' energy less the pair's, so it's positive where they attract. At a fixed charge the parts share it in the cheapest way that their counted states allow, which may leave a hole (h⁺) or an electron (e⁻) to the crystal. At a given Fermi level each has its own stable charge, and electrons come and go at that level. A neutral defect is the lowest of its neutral state and its charged ones with their carriers given to the crystal, at the band's edge or self-trapped. Each charge has the lowest sites, shape and spin that were found for it, so a level may join states on unlike sites. Levels are thermodynamic. Stable charges, structures and unlabelled values are HSE06's. A level at or just beyond an edge is of a localised state, and may lie inside the real gap, above all where HSE06's is too narrow. Another functional's values are for the same charges, from its own valence band, and may lie outside its own gap. They're left out where no such state was obtained in it, or its lowest isn't counted. A state isn't counted if a carrier has over 30% of its weight spread on the far half of the atoms, so shallow, hydrogen-like levels are missing, and such a donor or acceptor shows as charged across the gap. Nor is one in which the host breaks down at an extreme charge, by joining its anions with more holes than the parts bring or by further atoms leaving their sites, though most that have a milder charge's shape do count, as do most pairs with v_O at +2. Such states weren't searched in full. A state's energy is its cell's less the perfect cell's, with its electrons exchanged at the valence band's top and no reservoir for its atoms. Its nearest atoms are in Å from its middle. An atom's moment is the spin in its share of the cell, which can be a neighbour's dangling bond's. A small v is a vacancy.", "notes_with_values_in_HSE06_unless_they_name_another_method": ["Some of these results are doubtful; see the notes after them."], "band_gap_eV": {"HSE06": 5.69, "PBE0": 6.45, "r2SCAN": 4.59}, "binding_energies": {"at_fixed_charge": [{"reaction": "N_O(+5) + Nb_Hf(+1) → N_O–Nb_Hf(+6)", "binding_eV": {"HSE06": -0.87, "PBE0": -0.88, "r2SCAN": -0.96, "r2SCAN_in_the_large_cell": -0.92}}, {"reaction": "N_O(+4) + Nb_Hf(+1) → N_O–Nb_Hf(+5)", "binding_eV": {"HSE06": -0.8, "PBE0": -0.8, "r2SCAN": -0.8, "r2SCAN_in_the_large_cell": -0.83}}, {"reaction": "N_O(+3) + Nb_Hf(+1) → N_O–Nb_Hf(+4)", "binding_eV": {"HSE06": -0.38, "PBE0": -0.38, "r2SCAN": -0.39, "r2SCAN_in_the_large_cell": -0.41}}, {"reaction": "N_O(+2) + Nb_Hf(+1) → N_O–Nb_Hf(+3)", "binding_eV": {"HSE06": -0.4, "PBE0": -0.4, "r2SCAN": -0.39, "r2SCAN_in_the_large_cell": -0.39}}, {"reaction": "N_O(-1) + Nb_Hf(+1) → N_O–Nb_Hf(0)", "binding_eV": {"HSE06": 0.71, "PBE0": 0.71, "r2SCAN": 0.7, "r2SCAN_in_the_large_cell": 0.7}}, {"reaction": "N_O(-1) + Nb_Hf(0) → N_O–Nb_Hf(-1)", "binding_eV": {"HSE06": 0.14, "PBE0": 0.14, "r2SCAN": 0.16, "r2SCAN_in_the_large_cell": 0.16}}, {"reaction": "N_O(-1) + Nb_Hf(-1) → N_O–Nb_Hf(-2)", "binding_eV": {"HSE06": -0.23, "PBE0": -0.24, "r2SCAN": -0.21, "r2SCAN_in_the_large_cell": -0.22}}], "by_fermi_level_in_HSE06": [{"fermi_level": "the host's own trapped hole's", "reaction": "N_O(+6) + Nb_Hf(+1) + e⁻ → N_O–Nb_Hf(+6)", "binding_eV": {"HSE06": -0.98}}, {"fermi_level": "mid-gap", "reaction": "N_O(-1) + Nb_Hf(+1) → N_O–Nb_Hf(0)", "binding_eV": {"HSE06": 0.71}}, {"fermi_level": "the conduction band's bottom", "reaction": "N_O(-1) + Nb_Hf(-1) → N_O–Nb_Hf(-2)", "binding_eV": {"HSE06": -0.23}}], "between_neutral_defects_in_HSE06": {"binding_eV": {"HSE06": 2.88}, "with_their_carriers_in_the_crystal": []}, "further_apart_in_r2SCAN": {"charge": 0, "about": "Some pairings beyond nearest neighbours, on the nearest pair's kinds of site, each relaxed once at its spin, with no search. A negative energy means that it's bound more strongly.", "pairings": [{"sites_apart_Å": 3.84, "energy_above_the_nearest_pair_eV": {"r2SCAN": 0.49}}, {"sites_apart_Å": 4.02, "energy_above_the_nearest_pair_eV": {"r2SCAN": 0.5}}, {"sites_apart_Å": 4.24, "energy_above_the_nearest_pair_eV": {"r2SCAN": 0.52}}, {"sites_apart_Å": 4.36, "energy_above_the_nearest_pair_eV": {"r2SCAN": 0.53}}, {"sites_apart_Å": 4.45, "energy_above_the_nearest_pair_eV": {"r2SCAN": 0.49}}, {"sites_apart_Å": 4.49, "energy_above_the_nearest_pair_eV": {"r2SCAN": 0.42}}, {"sites_apart_Å": 4.6, "energy_above_the_nearest_pair_eV": {"r2SCAN": 0.51}}, {"sites_apart_Å": 4.92, "energy_above_the_nearest_pair_eV": {"r2SCAN": 0.53}}]}}, "stable_charges_in_HSE06": [6, 5, 4, 3, 0, -1, -2], "charge_transition_levels": [{"transition": "(+6/+5)", "above_valence_band_eV": {"HSE06": 0.46, "PBE0": 0.83, "r2SCAN": -0.31, "r2SCAN_in_the_large_cell": -0.24}, "below_conduction_band_in_HSE06_eV": 5.23}, {"transition": "(+5/+4)", "above_valence_band_eV": {"HSE06": 0.9, "PBE0": 1.27, "r2SCAN": 0.1, "r2SCAN_in_the_large_cell": 0.09}, "below_conduction_band_in_HSE06_eV": 4.79}, {"transition": "(+4/+3)", "above_valence_band_eV": {"HSE06": 1.22, "PBE0": 1.61, "r2SCAN": 0.36, "r2SCAN_in_the_large_cell": 0.31}, "below_conduction_band_in_HSE06_eV": 4.46}, {"transition": "(+3/0)", "above_valence_band_eV": {"HSE06": 1.34, "PBE0": 1.73, "r2SCAN": 0.57, "r2SCAN_in_the_large_cell": 0.57}, "below_conduction_band_in_HSE06_eV": 4.34}, {"transition": "(0/-1)", "above_valence_band_eV": {"HSE06": 4.32, "PBE0": 4.71, "r2SCAN": 3.69, "r2SCAN_in_the_large_cell": 3.69}, "below_conduction_band_in_HSE06_eV": 1.37}, {"transition": "(-1/-2)", "above_valence_band_eV": {"HSE06": 4.89, "PBE0": 5.28, "r2SCAN": 4.13, "r2SCAN_in_the_large_cell": 4.14}, "below_conduction_band_in_HSE06_eV": 0.8}], "levels_of_metastable_charges_between": [{"transition": "(+3/+2)", "above_valence_band_eV": {"HSE06": 1.48, "r2SCAN": 0.8}, "below_conduction_band_in_HSE06_eV": 4.21}, {"transition": "(+2/+1)", "above_valence_band_eV": {"HSE06": 1.38, "r2SCAN": 0.41}, "below_conduction_band_in_HSE06_eV": 4.3}, {"transition": "(+1/0)", "above_valence_band_eV": {"HSE06": 1.17, "r2SCAN": 0.49}, "below_conduction_band_in_HSE06_eV": 4.52}], "parts_alone": {"N_O": {"stable_charges_in_HSE06": [6, 5, 4, 2, -1], "charge_transition_levels": [{"transition": "(+6/+5)", "above_valence_band_eV": {"HSE06": 0.22, "PBE0": 0.6, "r2SCAN": -0.72, "r2SCAN_in_the_large_cell": -0.7}, "below_conduction_band_in_HSE06_eV": 5.47}, {"transition": "(+5/+4)", "above_valence_band_eV": {"HSE06": 0.53, "PBE0": 0.91, "r2SCAN": -0.15, "r2SCAN_in_the_large_cell": -0.15}, "below_conduction_band_in_HSE06_eV": 5.15}, {"transition": "(+4/+2)", "above_valence_band_eV": {"HSE06": 1.26, "PBE0": 1.64, "r2SCAN": 0.43, "r2SCAN_in_the_large_cell": 0.42}, "below_conduction_band_in_HSE06_eV": 4.43}, {"transition": "(+2/-1)", "above_valence_band_eV": {"HSE06": 1.71, "PBE0": 2.1, "r2SCAN": 0.93, "r2SCAN_in_the_large_cell": 0.94}, "below_conduction_band_in_HSE06_eV": 3.97}], "levels_of_metastable_charges_between": [{"transition": "(+4/+3)", "above_valence_band_eV": {"HSE06": 1.31, "PBE0": 1.7, "r2SCAN": 0.51, "r2SCAN_in_the_large_cell": 0.51}, "below_conduction_band_in_HSE06_eV": 4.37}, {"transition": "(+3/+2)", "above_valence_band_eV": {"HSE06": 1.21, "PBE0": 1.58, "r2SCAN": 0.35, "r2SCAN_in_the_large_cell": 0.33}, "below_conduction_band_in_HSE06_eV": 4.48}, {"transition": "(+2/+1)", "above_valence_band_eV": {"HSE06": 1.81, "PBE0": 2.2, "r2SCAN": 1.09, "r2SCAN_in_the_large_cell": 1.09}, "below_conduction_band_in_HSE06_eV": 3.87}, {"transition": "(+1/0)", "above_valence_band_eV": {"HSE06": 1.75, "PBE0": 2.12, "r2SCAN": 0.8, "r2SCAN_in_the_large_cell": 0.82}, "below_conduction_band_in_HSE06_eV": 3.94}, {"transition": "(0/-1)", "above_valence_band_eV": {"HSE06": 1.58, "PBE0": 1.98, "r2SCAN": 0.89, "r2SCAN_in_the_large_cell": 0.9}, "below_conduction_band_in_HSE06_eV": 4.11}]}, "Nb_Hf": {"stable_charges_in_HSE06": [1, 0, -1], "charge_transition_levels": [{"transition": "(+1/0)", "above_valence_band_eV": {"HSE06": 3.75, "PBE0": 4.13, "r2SCAN": 3.15, "r2SCAN_in_the_large_cell": 3.15}, "below_conduction_band_in_HSE06_eV": 1.94}, {"transition": "(0/-1)", "above_valence_band_eV": {"HSE06": 4.51, "PBE0": 4.9, "r2SCAN": 3.76, "r2SCAN_in_the_large_cell": 3.76}, "below_conduction_band_in_HSE06_eV": 1.17}]}}, "states": [{"method": "HSE06", "charge": 6, "stable_for_fermi_levels_eV": [0.0, 0.46], "net_spin_μB": 0, "structure": "One N lies between the sites, with 2 O at 1.23 to 1.24 Å and 1 Hf at 2.34 Å. One Nb lies between the sites, with 6 O at 1.87 to 2.23 Å. A 4-fold site of O is empty, 1.69 Å from the N and 3.55 Å from the Nb. A 7-fold site of Hf is empty, 1.74 Å from the N and 1.52 Å from the Nb. The two empty sites are 2.16 Å apart. Those two atoms are 3.21 Å apart. Of the host's other atoms, these have drawn apart: Hf–O from 2.16 to 2.86 Å.", "energy_eV": {"HSE06": 11347.596}, "of_which_Kumagai_Oba_correction_eV": 2.65, "nearest_atoms": ["N 0.38 -0.40 -1.23", "Nb -1.22 -0.39 1.56", "O 0.18 -1.53 -0.80", "O -0.61 0.30 -1.52", "O -1.55 1.35 0.94", "O -2.20 -1.11 0.12", "O 0.25 -1.65 1.76", "O -1.84 0.37 3.31", "O -2.33 -1.86 2.49", "O 0.61 0.83 1.96", "O 0.83 3.14 -0.84", "Hf 1.91 2.49 0.90", "Hf 2.56 -0.57 -2.06", "Hf 0.09 2.24 -2.53", "O 1.65 0.95 -3.21", "O 1.17 -1.64 -3.44", "O 2.82 -1.19 -0.12", "O 3.47 1.26 1.07", "O -1.64 -2.02 -2.59", "Hf -0.76 2.19 2.98"], "next_state_found": {"method": "HSE06", "higher_by_eV": {"HSE06": 0.18}, "net_spin_μB": 0, "structure": "One O lies between the sites, with 1 N at 1.23 Å, 5 O at 2.12 to 2.75 Å and 2 Hf at 2.38 to 2.40 Å. One N lies between the sites, with 2 O at 1.22 to 1.23 Å and 1 Nb at 2.17 Å. One Nb lies 0.55 Å from a 7-fold site of Hf, with 6 O at 1.88 to 2.75 Å and 1 N at 2.17 Å. A 3-fold site of O is empty, 1.86 Å from the O, 1.49 Å from the N and 2.44 Å from the Nb. A 3-fold site of O is empty, 1.17 Å from the O, 2.40 Å from the N and 4.14 Å from the Nb. The two empty sites are 2.79 Å apart."}}, {"method": "HSE06", "charge": 5, "stable_for_fermi_levels_eV": [0.46, 0.9], "net_spin_μB": 1, "structure": "One N lies between the sites, with 2 O at 1.33 to 1.34 Å and 3 Hf at 2.28 to 2.77 Å. One Nb lies on a 7-fold site of Hf, with 6 O at 1.89 to 2.20 Å. A 3-fold site of O is empty, 2.11 Å from the N and 2.31 Å from the Nb. Those two atoms are 3.48 Å apart. Its largest moments, in μB, are 0.60 on N, 0.16 on O and 0.14 on O.", "energy_eV": {"HSE06": 11348.055}, "of_which_Kumagai_Oba_correction_eV": 1.896, "nearest_atoms": ["N 0.56 -1.60 0.47", "Nb -0.67 1.16 -1.26", "O 0.80 -2.49 -0.50", "O 0.61 -2.25 1.64", "O 0.91 2.01 -0.65", "O -1.25 2.49 -2.50", "O 0.53 -0.23 -1.84", "O -1.86 0.06 -0.09", "O -1.76 0.05 -2.73", "O -1.67 2.61 0.05", "Hf 2.01 1.59 1.12", "Hf -1.36 -1.15 1.62", "O -0.23 -0.28 3.08", "O -1.84 -2.57 0.13", "O 0.62 2.87 1.82", "Hf 1.97 -3.89 1.10", "Hf 2.37 -1.38 -1.61", "O 2.46 0.04 2.43", "O 3.29 -2.56 0.04", "O 2.92 0.03 -0.14"], "next_state_found": {"method": "HSE06", "higher_by_eV": {"HSE06": 0.21}, "net_spin_μB": 1, "structure": "One O lies between the sites, with 1 N at 1.31 Å, 6 O at 2.26 to 2.85 Å and 2 Hf at 2.30 to 2.33 Å. One Nb lies 0.39 Å from a 7-fold site of Hf, with 6 O at 1.92 to 2.33 Å and 1 N at 2.16 Å. One N lies between the sites, with 2 O at 1.31 to 1.33 Å, 1 Nb at 2.16 Å and 2 Hf at 2.78 to 2.82 Å. A 3-fold site of O is empty, 1.91 Å from the O, 2.31 Å from the Nb and 1.14 Å from the N. A 3-fold site of O is empty, 1.10 Å from the O, 4.02 Å from the Nb and 2.39 Å from the N. The two empty sites are 2.79 Å apart. Its largest moments, in μB, are 0.44 on N, 0.23 on O and 0.18 on O."}}, {"method": "HSE06", "charge": 4, "stable_for_fermi_levels_eV": [0.9, 1.22], "net_spin_μB": 0, "structure": "One O lies between the sites, with 1 N at 1.41 Å, 2 Hf at 2.23 to 2.26 Å and 6 O at 2.36 to 2.84 Å. One Nb lies on a 7-fold site of Hf, with 6 O at 1.97 to 2.11 Å and 1 N at 2.11 Å. One N lies 0.95 Å from a 3-fold site of O, with 2 O at 1.41 to 1.43 Å, 1 Nb at 2.11 Å and 2 Hf at 2.47 to 2.73 Å. A 3-fold site of O is empty, 1.07 Å from the O, 3.89 Å from the Nb and 2.46 Å from the N.", "energy_eV": {"HSE06": 11348.95}, "of_which_Kumagai_Oba_correction_eV": 1.138, "nearest_atoms": ["O 0.41 0.03 -0.66", "Nb -1.36 -0.44 1.64", "N 0.45 0.20 0.74", "O 0.65 -1.04 1.43", "O -2.72 0.65 2.57", "O -1.77 -1.83 0.25", "O -0.38 0.27 3.26", "O -2.12 -1.94 2.78", "O -2.13 0.66 0.09", "Hf 2.33 -0.92 -1.37", "Hf -0.77 1.89 -1.03", "Hf -0.30 -0.55 -3.74", "O -1.59 0.65 -2.58", "O 1.44 -1.43 -3.21", "Hf 1.92 2.14 1.20", "O 2.96 0.59 -0.01", "O 1.16 -2.51 -0.80", "O 0.89 1.04 -4.25", "O 1.02 2.67 -0.67", "O 2.46 0.69 2.61", "O -1.28 -2.00 -2.41", "O 3.27 0.65 -2.61"], "next_state_found": {"method": "HSE06", "higher_by_eV": {"HSE06": 0.11}, "net_spin_μB": 0, "structure": "One N lies between the sites, with 2 O at 1.42 to 1.43 Å, 1 Nb at 2.02 Å and 2 Hf at 2.45 to 2.86 Å. One Nb lies 0.42 Å from a 7-fold site of Hf, with 6 O at 1.92 to 2.36 Å and 1 N at 2.02 Å. A 3-fold site of O is empty, 1.01 Å from the N and 2.36 Å from the Nb. Those two atoms are 2.02 Å apart. Of the host's other atoms, these have drawn apart: Hf–O from 2.04 to 2.79 Å."}}, {"method": "HSE06", "charge": 3, "stable_for_fermi_levels_eV": [1.22, 1.34], "net_spin_μB": 1, "structure": "One N lies 0.88 Å from a 3-fold site of O, with 1 O at 1.34 Å, 1 Nb at 2.03 Å and 2 Hf at 2.44 to 2.87 Å. One Nb lies 0.31 Å from a 7-fold site of Hf, with 6 O at 1.94 to 2.12 Å and 1 N at 2.03 Å. Those two atoms are 2.03 Å apart. Its largest moments, in μB, are 0.70 on N and 0.19 on O.", "energy_eV": {"HSE06": 11350.173}, "of_which_Kumagai_Oba_correction_eV": 0.63, "nearest_atoms": ["N 0.90 0.35 -0.30", "Nb -0.90 -0.35 0.30", "O 1.15 -0.87 0.19", "O -2.23 0.75 1.20", "O -1.28 -1.74 -1.08", "O -1.63 -1.86 1.46", "O -1.58 0.74 -1.29", "O 0.06 0.29 2.04", "Hf 2.43 2.24 -0.15", "O 2.97 0.79 1.27", "O 1.00 0.32 -3.05", "O 3.42 0.69 -1.38", "Hf -0.20 1.87 -2.48"], "next_state_found": {"method": "HSE06", "higher_by_eV": {"HSE06": 0.06}, "net_spin_μB": 1, "structure": "One O lies between the sites, with 1 N at 1.31 Å, 1 Nb at 2.02 Å, 7 O at 2.60 to 2.87 Å and 3 Hf at 2.84 to 3.05 Å. One N lies 0.39 Å from a 3-fold site of O, with 1 O at 1.31 Å, 1 Nb at 2.07 Å and 2 Hf at 2.33 to 2.45 Å. One Nb lies on a 7-fold site of Hf, with 6 O at 1.98 to 2.06 Å and 1 N at 2.07 Å. A 3-fold site of O is empty, 1.30 Å from the O, 2.48 Å from the N and 2.26 Å from the Nb. Its largest moments, in μB, are 0.62 on N and 0.26 on O."}}, {"method": "HSE06", "charge": 2, "stable_for_fermi_levels_eV": null, "net_spin_μB": 0, "structure": "One N lies 0.40 Å from a 4-fold site of O, with 1 O at 1.50 Å, 1 Nb at 2.00 Å and 3 Hf at 2.32 to 2.44 Å. One Nb lies on a 7-fold site of Hf, with 6 O at 1.91 to 2.32 Å and 1 N at 2.00 Å. Those two atoms are 2.00 Å apart. Of the host's other atoms, these have drawn apart: Hf–O from 2.05 to 2.79 Å.", "energy_eV": {"HSE06": 11351.653}, "of_which_Kumagai_Oba_correction_eV": 0.217}, {"method": "HSE06", "charge": 1, "stable_for_fermi_levels_eV": null, "net_spin_μB": 1, "structure": "One N lies on a 3-fold site of O, with 1 Nb at 2.01 Å, 2 Hf at 2.17 to 2.23 Å and 7 O at 2.53 to 2.80 Å. One Nb lies on a 7-fold site of Hf, with 6 O at 1.91 to 2.20 Å and 1 N at 2.01 Å. Those two atoms are 2.01 Å apart. Its largest moments, in μB, are 0.83 on N.", "energy_eV": {"HSE06": 11353.035}, "of_which_Kumagai_Oba_correction_eV": 0.021}, {"method": "HSE06", "charge": 0, "stable_for_fermi_levels_eV": [1.34, 4.32], "net_spin_μB": 0, "structure": "One Nb lies on a 7-fold site of Hf, with 1 N at 1.93 Å and 6 O at 1.97 to 2.24 Å. One N lies on a 4-fold site of O, with 1 Nb at 1.93 Å, 3 Hf at 2.19 to 2.28 Å and 5 O at 2.55 to 2.79 Å. Those two atoms are 1.93 Å apart.", "energy_eV": {"HSE06": 11354.206}, "of_which_Kumagai_Oba_correction_eV": 0, "nearest_atoms": ["Nb 0.29 0.67 0.63", "N -0.29 -0.67 -0.63", "O 1.45 2.12 0.00", "O 1.97 -0.35 0.97", "O -1.21 1.76 1.62", "Hf -1.88 -1.86 0.28", "O 1.03 1.33 2.58", "O -0.83 1.81 -0.93", "O -0.76 -0.82 1.94", "Hf -1.46 0.28 -2.31", "Hf 0.73 -2.29 -1.88", "O -2.65 -1.23 -1.61", "O 0.09 -0.85 -3.32", "O -0.82 -3.44 -0.92", "O 1.49 -2.97 0.00", "O 2.48 -1.24 -1.62"], "next_state_found": {"method": "HSE06", "higher_by_eV": {"HSE06": 0.09}, "net_spin_μB": 0, "structure": "One N lies on a 3-fold site of O, with 1 Nb at 1.80 Å, 2 Hf at 2.13 to 2.19 Å and 4 O at 2.54 to 2.75 Å. One Nb lies on a 7-fold site of Hf, with 1 N at 1.80 Å and 6 O at 2.01 to 2.43 Å. Those two atoms are 1.80 Å apart."}}, {"method": "HSE06", "charge": -1, "stable_for_fermi_levels_eV": [4.32, 4.89], "net_spin_μB": 1, "structure": "One Nb lies on a 7-fold site of Hf, with 6 O at 2.04 to 2.25 Å and 1 N at 2.12 Å. One N lies on a 4-fold site of O, with 3 Hf at 2.11 to 2.17 Å, 1 Nb at 2.12 Å and 4 O at 2.52 to 2.72 Å. Those two atoms are 2.12 Å apart. Its largest moments, in μB, are 0.75 on Nb.", "energy_eV": {"HSE06": 11358.527}, "of_which_Kumagai_Oba_correction_eV": 0.162, "nearest_atoms": ["Nb -0.53 0.48 -0.78", "N 0.53 -0.48 0.78", "O -1.79 -0.96 -0.08", "O -1.27 -0.13 -2.64", "O -2.28 1.59 -1.05", "Hf 1.19 0.93 2.20", "Hf -0.97 -1.60 1.79", "Hf 1.60 -2.00 -0.34", "O 0.06 2.04 0.61", "O 1.05 -0.59 -1.85", "O 0.52 2.07 -2.00", "O 0.13 -0.59 3.47", "O 0.08 -3.22 0.62"], "next_state_found": {"method": "HSE06", "higher_by_eV": {"HSE06": 0.07}, "net_spin_μB": 1, "structure": "One N lies on a 4-fold site of O, with 1 Nb at 2.11 Å, 3 Hf at 2.11 to 2.18 Å and 4 O at 2.60 to 2.71 Å. One Nb lies on a 7-fold site of Hf, with 6 O at 2.06 to 2.25 Å and 1 N at 2.11 Å. Those two atoms are 2.11 Å apart. Its largest moments, in μB, are 0.74 on Nb."}}, {"method": "HSE06", "charge": -2, "stable_for_fermi_levels_eV": [4.89, 5.69], "net_spin_μB": 2, "structure": "One N lies on a 4-fold site of O, with 3 Hf at 2.06 to 2.13 Å, 1 Nb at 2.19 Å and 2 O at 2.59 to 2.61 Å. One Nb lies on a 7-fold site of Hf, with 6 O at 2.12 to 2.28 Å and 1 N at 2.19 Å. Those two atoms are 2.19 Å apart. Its largest moments, in μB, are 1.43 on Nb.", "energy_eV": {"HSE06": 11363.417}, "of_which_Kumagai_Oba_correction_eV": 0.498, "nearest_atoms": ["N -0.50 0.79 0.57", "Nb 0.50 -0.79 -0.57", "Hf 0.13 2.18 1.95", "Hf -2.01 -0.34 1.52", "O 2.32 0.28 -0.34", "Hf -1.57 1.73 -1.02", "O 1.34 -1.50 1.27", "O 1.78 -2.35 -1.36", "O -0.05 0.70 -2.12", "O -1.08 -1.98 0.43", "O -0.59 -1.87 -2.26", "O -2.88 0.31 -0.32", "O -1.00 3.34 0.34", "O -0.93 0.67 3.24", "O 1.88 1.12 2.29"], "next_state_found": {"method": "HSE06", "higher_by_eV": {"HSE06": 0.1}, "net_spin_μB": 2, "structure": "One Nb lies on a 7-fold site of Hf, with 6 O at 2.13 to 2.29 Å and 1 N at 2.17 Å. One N lies on a 4-fold site of O, with 3 Hf at 2.09 to 2.15 Å, 1 Nb at 2.17 Å and 3 O at 2.57 to 2.68 Å. Those two atoms are 2.17 Å apart. Its largest moments, in μB, are 1.43 on Nb."}}, {"method": "HSE06", "charge": -3, "stable_for_fermi_levels_eV": null, "net_spin_μB": 1, "structure": "One N lies on a 4-fold site of O, with 3 Hf at 2.05 to 2.13 Å, 1 Nb at 2.19 Å and 2 O at 2.61 Å. One Nb lies on a 7-fold site of Hf, with 6 O at 2.11 to 2.31 Å and 1 N at 2.19 Å. Those two atoms are 2.19 Å apart. Its largest moments, in μB, are 0.89 on Nb.", "energy_eV": {"HSE06": 11369.503}, "of_which_Kumagai_Oba_correction_eV": 1.007}, {"method": "HSE06", "charge": -4, "stable_for_fermi_levels_eV": null, "net_spin_μB": 0, "structure": "One N lies on a 4-fold site of O, with 3 Hf at 2.02 to 2.13 Å, 1 Nb at 2.14 Å and 1 O at 2.62 Å. One Nb lies on a 7-fold site of Hf, with 1 N at 2.14 Å and 6 O at 2.19 to 2.32 Å. Those two atoms are 2.14 Å apart.", "energy_eV": {"HSE06": 11375.8}, "of_which_Kumagai_Oba_correction_eV": 1.675}], "search": {"charges_tried": [-4, -3, -2, -1, 0, 1, 2, 3, 4, 5, 6, 7, 8], "r2SCAN_relaxations_in_the_small_cell": 780, "r2SCAN_relaxations_in_the_main_cell": 91, "HSE06_relaxations": 53}, "host_crystal": {"lattice": "relaxed in r²SCAN", "primitive_cell_Å": ["5.1140 0.0000 -0.0063", "0.0000 5.1815 0.0000", "-0.8642 0.0000 5.2243"], "atoms_Å": ["Hf 0.8923 0.2168 1.5230", "Hf 3.3574 4.9648 3.6950", "Hf 3.7896 2.8075 1.0828", "Hf 0.4602 2.3740 4.1351", "O -0.1845 3.8465 2.7241", "O 4.4343 1.3350 2.4938", "O 4.0022 1.2557 5.1060", "O 0.2476 3.9258 0.1120", "O 1.6318 0.8613 3.4243", "O 2.6180 4.3202 1.7937", "O 2.1859 3.4521 4.4058", "O 2.0639 1.7294 0.8121"], "static_permittivity_in_r2SCAN_xx_yy_zz": [19.8, 18.3, 15.0], "supercells": {"small": {"atoms": 96, "nearest_image_Å": 10.6}, "main": {"atoms": 144, "nearest_image_Å": 12.4, "matrix": [[-1, 2, -1], [1, 2, 1], [2, -1, -1]], "k_point": [0.23, -0.23, -0.208]}, "large": {"atoms": 288, "nearest_image_Å": 15.9}}}, "notes_on_the_results": {"notes_with_values_in_HSE06_unless_they_name_another_method": ["N_O–Nb_Hf(+6) has a charge correction of 2.6 eV, so its energy is less sure.", "N_O–Nb_Hf(+6) fits a point charge poorly, so its correction may be off by 0.2 eV, by a rough estimate.", "N_O–Nb_Hf(+4) has more of the host's atoms off their sites than at 0, so its further carriers may be held by the rearranged host as much as by the defect.", "N_O(+6) has more of the host's atoms off their sites than at -1, so its further carriers may be held by the rearranged host as much as by the defect.", "N_O(+6) has a charge correction of 3.3 eV, so its energy is less sure.", "N_O(+6) fits a point charge poorly, so its correction may be off by 0.2 eV, by a rough estimate.", "N_O(+5) fits a point charge poorly, so its correction may be off by 0.2 eV, by a rough estimate.", "N_O(+3) has more of the host's atoms off their sites than at -1, so its further carriers may be held by the rearranged host as much as by the defect.", "In HSE06 the host traps a hole by itself, 0.10 eV from the band's edge, so a further one that a defect holds no more than 0.05 eV deeper isn't counted."]}, "run_times": ["search of many r²SCAN relaxations, four at a time, in the small cell, 16 runs (96 atoms): 1,772 to 6,841 s each on 16 vCPUs (AMD EPYC).", "r²SCAN relaxation, in the main cell, 100 runs: 79 to 640 s each on 8 vCPUs (AMD EPYC, Intel Xeon).", "HSE06 band edges, in the primitive cell (12 atoms): 17 s on 32 vCPUs (AMD EPYC).", "r²SCAN band edges, in the primitive cell, 2 runs (12 atoms): 8 to 42 s each on 32 vCPUs (AMD EPYC).", "HSE06 relaxation, in the main cell, 54 runs: 7 to 31 s each on one H100.", "r²SCAN relaxation, in the large cell: 94 s on 32 vCPUs (AMD EPYC).", "r²SCAN relaxation, in the large cell, 7 runs: 7 to 15 s each on one H100.", "PBE0 relaxation, in the main cell, 8 runs: 6 to 15 s each on one H100.", "PBE0 band edges, in the primitive cell (12 atoms): 15 s on 32 vCPUs (AMD EPYC)."]}